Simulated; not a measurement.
{"formula": "MgRhPdAl", "space_group": "F-43m", "property": "plasma frequency and Fermi velocity", "method": {"name": "r²SCAN", "program": "The DFT code and BoltzTraP2 26.3.1", "known_error": "In our tests on 28 metals, its plasma frequencies missed the measured ones by 13% in the median and were mostly too high, most of all in the magnets Fe and FeSn, at 1.7 and 2.6 times the measured."}, "notes": ["BoltzTraP2 interpolated the bands from 120 irreducible k-points. The sums over the Fermi surface are at 300 K, without spin–orbit coupling. The plasma frequency is Drude's, unscreened. All electrons are taken to have one mean free path λ, which isn't calculated. Correlations that make electrons heavier are left out."], "values": {"plasma_frequency_eV": 5.8, "rms_fermi_velocity_1e5_m_per_s": 6.81, "resistivity_times_mean_free_path_1e-16_ohm_m2": 12.2}, "structure": {"cell": {"a": 6.103}, "sites": [["Mg", "4a", 0, 0, 0], ["Rh", "4c", 0.25, 0.25, 0.25], ["Pd", "4d", 0.75, 0.75, 0.75], ["Al", "4b", 0.5, 0.5, 0.5]], "relaxed_in": "r²SCAN", "starting_structure": "a calculated one from the Alexandria database"}, "ground_state": {"method": "r²SCAN", "program": "dft", "energy_above_hull_meV_per_atom": 78, "magnetic_order": "none"}, "notes_on_the_results": {"notes": ["On their own k-mesh, these sums have 0.39 states per eV and atom at the Fermi level."]}, "run_times": {"this_property": ["r²SCAN single point with band energies, 3 runs (4 atoms, 9×9×9 k-mesh): from 6 s (bands at 56 k-points) to 10 s (bands at 320 k-points) on 4 vCPUs (AMD EPYC), summing to 24 s.", "BoltzTraP2, band interpolation and Boltzmann transport, 2 runs (4 atoms, 3 bands): 8 s (56 irreducible k-points) and 8 s (120 irreducible k-points) on 4 vCPUs (Intel Xeon).", "Together these used 2.7 vCPU-minutes."]}}